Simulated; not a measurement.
{"formula": "AuInS2", "space_group": "P2_1", "property": "relaxed structure and formation energy", "method": {"name": "r²SCAN+rVV10", "program": "our DFT code"}, "notes": ["The values with spin–orbit coupling rest on a further run, with no atom moved. All the others leave it out. In our tests on six compounds, our DFT code and VASP differed by 0.01 eV per atom on average in the coupling's effect on the formation energy.", "The hull is built from a list of measured and predicted phases of these elements, in the same method. Most of those were relaxed by a learned potential and then loosely by DFT, which in a few left the potential's cell as it was.", "In our tests the cohesive energies of 22 transition metals missed by 0.4 eV per atom on average, and a compound carries its elements' errors in proportion.", "A label such as S1 counts that element's sites, in the structure's order.", "The formation energy is relative to fcc Au, fcc In and orthorhombic S₈.", "With spin–orbit coupling a gap in r²SCAN+rVV10 is usually too narrow, so it needn't be nearer the real one than the gap without."], "caution": "Some of these results are doubtful; see the notes after them.", "values": {"formation_energy_eV_per_atom": -0.449, "energy_above_hull_meV_per_atom": 59, "cohesive_energy_eV_per_atom": 3.6, "band_gap_eV": 1.01, "gap_is_direct": true, "least_direct_gap_eV": 1.01, "density_g_per_cm3": 6.46, "volume_Å3_per_atom": 24.14, "magnetic_order": "none", "formation_energy_with_spin_orbit_eV_per_atom": -0.438, "band_gap_with_spin_orbit_eV": 0.9, "least_direct_gap_with_spin_orbit_eV": 0.9, "dimensions_of_bonding": 3, "is_polar": true, "nearest_neighbours_Å": {"Au–S": 2.29, "In–S": 2.53}, "neighbours": {"Au": "2 S at 2.29 and 2.30 Å (179° apart) and 2 Au at 3.02 Å", "In": "5 S at 2.53 to 2.62 Å [InS₅ square pyramid]", "S1": "2 Au at 2.29 and 2.30 Å (82° apart) and 2 In at 2.58 and 2.62 Å", "S2": "3 In (1 at 2.53, 1 at 2.55 and 1 at 2.57 Å)"}, "shortest_distances_of_other_pairs_Å": {"In–In": 3.73}, "lowest_mixture_of_other_formulas": [{"formula": "In2S3", "space_group": "I4_1/amd", "share_of_atoms": 0.625, "formation_energy_eV_per_atom": -0.772, "structure_is_from": "the Materials Project"}, {"formula": "AuS", "space_group": "C2/m", "share_of_atoms": 0.25, "formation_energy_eV_per_atom": -0.089, "structure_is_from": "our own calculations"}, {"formula": "Au", "share_of_atoms": 0.125}], "energy_above_that_mixture_meV_per_atom": 56}, "structure": {"cell": {"a": 3.728, "b": 6.038, "c": 8.717, "beta": 100.22}, "sites": [["Au", "2a", -0.0018, 0, 0.0013], ["In", "2a", 0.2875, 0.1791, 0.5938], ["S", "2a", 0.1196, 0.7476, 0.2009], ["S", "2a", 0.2978, 0.76, 0.6027]], "relaxed_in": "r²SCAN+rVV10", "before_relaxation": {"source": "a calculated one from the Alexandria database", "space_group": "P2_1", "cell": {"a": 3.798, "b": 6.386, "c": 8.881, "beta": 100.85}, "sites": [["Au", "2a", 0.0003, 0, 0.0021], ["In", "2a", 0.2938, 0.2044, 0.5984], ["S", "2a", 0.1063, 0.7466, 0.1919], ["S", "2a", 0.2914, 0.8055, 0.5876]]}}, "notes_on_the_results": {"notes": ["DFT reaches this structure both by itself and after a learned potential has taken the relaxation's first steps. No distortion of lower symmetry was looked for, except any that an order of spins or orbitals brings, so the crystal may be unstable against one.", "Through its 5 S, In shares edges with 2 In, and corners with 4 In (In–S–In 99 to 100°). That count leaves out Au.", "The crystal lies 59 meV per atom above another structure of this formula, one from OQMD in space group R-3m. That structure has a formation energy of −0.509 eV per atom and 23.4 Å³ per atom, and is listed with 4 atoms in its primitive cell. On its own mesh of k-points, that structure's gap is 1.3 eV in r²SCAN+rVV10.", "No moments survive from a start with parallel spins.", "The band gap is direct, at the zone-boundary point k = (0.5, 0, 0). The valence bands are as high at a point near k = (0.46, 0, −0.29), to within 0.01 eV. Here k is in the reciprocal axes of the conventional cell.", "At its size, the gap in r²SCAN+rVV10 is typically 20 to 40% too narrow, by our tests, and can be under half the real one."], "on_the_method": {"known_error": "On compounds with a large volume per atom in our tests, it missed measured formation enthalpies by 0.06 eV per atom and volumes by 1.7% on average. Its competing phases and elements may have used any of our builds. Put on one zero, their energies agreed within 0.13 meV per atom in nine of ten, but about one magnetic run in fifty ended in another state."}}, "run_times": {"relaxation_and_ground_state": ["The learned potential PET-MAD, first guess at the structure, which DFT may not use (8 atoms): 13 s on 4 vCPUs (AMD EPYC).", "Our DFT code, r²SCAN+rVV10 single point, 4 runs (8 atoms): from 11 s (36 k-points) to 28 s (200 k-points) on 4 vCPUs (Intel Xeon), summing to 87 s.", "Our DFT code, r²SCAN+rVV10 relaxation, 2 runs (8 atoms): 33 s (36 k-points, 6 steps) and 73 s (48 k-points, 12 steps) on 4 vCPUs (Intel Xeon).", "Our DFT code, r²SCAN+rVV10 single point with band energies (8 atoms, 48 k-points, bands at 92 k-points): 9 s on 16 vCPUs (Intel Xeon).", "Our DFT code, r²SCAN+rVV10 single point with band energies (8 atoms, 48 k-points, bands at 14 k-points): 17 s on 4 vCPUs (Intel Xeon).", "Our DFT code, r²SCAN+rVV10+SOC single point with band energies, 2 runs (8 atoms, 36 k-points): 16 s (bands at 13 k-points) and 16 s (with a search for the band edges over many further k-points) on 16 vCPUs (Intel Xeon).", "Together these used 26 vCPU-minutes."]}}